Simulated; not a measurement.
{"formula": "Y4ZrAl5", "space_group": "P4/mmm", "property": "relaxed structure and formation energy", "method": {"name": "r²SCAN", "program": "dft", "known_error": "On alloys and other crystals with few anions or none in our tests, it missed measured formation enthalpies by 0.05 eV per atom and volumes by 1.5% on average. Its competing phases and elements may have used any of our builds. Put on one zero, their energies agreed within 0.13 meV per atom in nine of ten, but about one magnetic run in fifty ended in another state."}, "notes": ["A learned potential took the relaxation's first steps, and DFT finished it. No distortion of lower symmetry was looked for, except any that an order of spins or orbitals brings, so the crystal may be unstable against one.", "The hull is built from a list of measured and predicted phases of these elements, in the same method. Most of those were relaxed by a learned potential and then loosely by DFT, which in a few left the potential's cell as it was.", "In our tests the cohesive energies of 22 transition metals missed by 0.4 eV per atom on average, and a compound carries its elements' errors in proportion.", "The states at the Fermi level are averaged over about 0.1 eV.", "A label such as Y1 counts that element's sites, in the structure's order.", "The formation energy is relative to hcp Y (ferromagnetic in r²SCAN, unlike the real metal; the moments lower that metal by about 40 meV per Y atom), ω-Zr (lower in r²SCAN than its usual form) and fcc Al.", "Our list of phases has no other structure of this formula, so none was compared.", "r²SCAN can give a metal moments that are too large, or that the real one lacks, and can choose the wrong order."], "caution": "Some of these results are doubtful; see the notes after them.", "structure": {"cell": {"a": 3.608, "c": 17.345}, "sites": [["Y", "2g", 0, 0, 0.19], ["Y", "2g", 0, 0, 0.3963], ["Zr", "1a", 0, 0, 0], ["Al", "1d", 0.5, 0.5, 0.5], ["Al", "2h", 0.5, 0.5, 0.0816], ["Al", "2h", 0.5, 0.5, 0.293]], "relaxed_in": "r²SCAN", "before_relaxation": {"source": "a calculated one from the Alexandria database", "space_group": "P4/mmm", "cell": {"a": 3.608, "c": 17.385}, "sites": [["Y", "2g", 0, 0, 0.1901], ["Y", "2g", 0, 0, 0.3962], ["Zr", "1a", 0, 0, 0], ["Al", "1d", 0.5, 0.5, 0.5], ["Al", "2h", 0.5, 0.5, 0.0819], ["Al", "2h", 0.5, 0.5, 0.2931]]}}, "values": {"formation_energy_eV_per_atom": -0.42, "energy_above_hull_meV_per_atom": 72, "cohesive_energy_eV_per_atom": 4.43, "band_gap_eV": 0.0, "states_at_fermi_level_per_eV_per_atom": 0.37, "unenhanced_sommerfeld_coefficient_mJ_per_K2_per_mol_of_atoms": 0.87, "density_g_per_cm3": 4.28, "volume_Å3_per_atom": 22.58, "magnetic_order": "ferromagnetic", "kind_of_order_is_decided_in_this_method": false, "net_moment_μB_per_formula_unit": 0.67, "dimensions_of_bonding": 3, "is_polar": false, "nearest_neighbours_Å": {"Al–Al": 2.83, "Zr–Al": 2.92, "Y–Al": 3.12}, "neighbours": {"Y1": "8 Al (4 at 3.12 and 4 at 3.17 Å), 1 Zr at 3.29 Å and 5 Y (1 at 3.58 and 4 at 3.61 Å)", "Y2": "8 Al at 3.12 Å and 6 Y (1 at 3.58, 1 at 3.60 and 4 at 3.61 Å)", "Zr": "8 Al at 2.92 Å, 2 Y at 3.29 Å and 4 Zr at 3.61 Å", "Al1": "8 Y at 3.12 Å", "Al2": "1 Al at 2.83 Å, 4 Zr at 2.92 Å and 4 Y at 3.17 Å", "Al3": "8 Y at 3.12 Å [cube]"}, "lowest_mixture_of_other_formulas": [{"formula": "YAl", "space_group": "Pbcm", "share_of_atoms": 0.75, "formation_energy_eV_per_atom": -0.479, "structure_is_by_analogy": true}, {"formula": "Zr4Al3", "space_group": "P6/mmm", "share_of_atoms": 0.175, "formation_energy_eV_per_atom": -0.512, "structure_is_from": "the Materials Project"}, {"formula": "YAl2", "space_group": "Fd-3m", "share_of_atoms": 0.075, "formation_energy_eV_per_atom": -0.581, "structure_is_from": "the Materials Project"}], "energy_above_that_mixture_meV_per_atom": 72}, "notes_on_the_results": {"notes": ["The magnetic order is undecided, since the lowest states are too close to rank with confidence."]}, "run_times": {"relaxation_and_ground_state": ["The learned potential PET-MAD, first guess at the structure, which DFT may not use (10 atoms): 17 s on 4 vCPUs (AMD EPYC).", "r²SCAN single point, 3 runs (10 atoms): from 10 s (256 k-points, light settings) to 17 s (256 k-points, spin-polarised, light settings) on 4 vCPUs (AMD EPYC), summing to 41 s.", "r²SCAN single point, 4 runs (spin-polarised): from 10 s (20 atoms, 128 k-points, light settings) to 47 s (40 atoms, 64 k-points, light settings) on 16 vCPUs (AMD EPYC), summing to 85 s.", "r²SCAN relaxation (10 atoms, 256 k-points, spin-polarised, 5 steps): 18 s on 16 vCPUs (AMD EPYC).", "r²SCAN single point, 4 runs (20 atoms, 128 k-points, spin-polarised, light settings): 16 to 29 s each on 16 vCPUs (AMD EPYC), summing to 83 s.", "r²SCAN single point with band energies (10 atoms, 392 k-points, bands at 124 k-points, spin-polarised): 20 s on 16 vCPUs (AMD EPYC).", "Together these used 59 vCPU-minutes."]}}